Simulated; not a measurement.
{"formula": "MgCoIrSn", "space_group": "F-43m", "property": "orbital make-up of the electronic states", "method": {"name": "r²SCAN, with Löwdin's projections of the states", "program": "our DFT code", "known_error": "In our tests on 61 crystals, our DFT code and VASP agreed within 0.05 eV on a centre and 1 point on a share nine times in ten, but another choice of orbitals often changes a share by 10 to 60% of itself, and typically moves a centre by 0.1 eV, or by 0.3 for an early metal's d and 0.7 for a metal's p."}, "notes": ["Our DFT code projects the states on free atoms' orbitals, made orthogonal by Löwdin's method, and our own script averages over energy, so counts and shares are approximate.", "A shell's centre is the mean energy of the middle 80% of its filled states, over all its element's atoms, and its marks are the means around their 10% and 90% points. Its count includes its share of the bonds, so a formally empty shell has one too.", "Energies are from the Fermi level, and states are counted down to −12 eV, or −17 for Sn 5s and Sn 5p. A shell may have gaps between its marks, so its centre is a mean and needn't be a level. Weight in a distant band can pull a mark far out, and the centre too.", "Densities of states are of both spins, and are converged to about 5%, except beside narrow peaks and in dips. Those at the Fermi level are averaged over about 0.1 eV, so beside a steep edge they take in its tail.", "The rest of the states lies in shells that aren't named, such as most elements' outer s, or in no orbital, as between the atoms. Most metals' empty p shells aren't projected on, so their neighbours' counts and shares take in part of that weight.", "These states are calculated without spin–orbit coupling, which would split Ir 5d and Sn 5p.", "The remaining notes are on the crystal's structure and ground state.", "r²SCAN puts the magnetic metals Cr, Fe and Co too low in energy beside many of their compounds, so one that has been made can seem unstable, most of all where that element is among its competing phases.", "r²SCAN can give a metal moments that are too large, or that the real one lacks, and can choose the wrong order."], "caution": "The crystal's structure or ground state is in some doubt; see the notes after the results.", "structure": {"cell": {"a": 6.252}, "sites": [["Mg", "4a", 0, 0, 0], ["Co", "4c", 0.25, 0.25, 0.25], ["Ir", "4d", 0.75, 0.75, 0.75], ["Sn", "4b", 0.5, 0.5, 0.5]], "relaxed_in": "r²SCAN", "starting_structure": "a calculated one from the Open Quantum Materials Database"}, "values": {"filled_shells": {"Co 3d": {"electrons_per_atom": 8.0, "centre_eV": -1.81, "lower_mark_eV": -3.6, "upper_mark_eV": -0.7}, "Ir 5d": {"electrons_per_atom": 8.5, "centre_eV": -2.71, "lower_mark_eV": -4.8, "upper_mark_eV": -1.1}, "Sn 5s": {"electrons_per_atom": 1.4, "centre_eV": -8.72, "lower_mark_eV": -10.2, "upper_mark_eV": -4.5}, "Sn 5p": {"electrons_per_atom": 3.2, "centre_eV": -4.24, "lower_mark_eV": -6.3, "upper_mark_eV": -1.1}}, "states_at_the_fermi_level_per_eV_per_atom": 0.25, "mean_states_per_eV_per_atom_in_ranges_from_the_fermi_level": {"−1.5 to 0 eV": 0.93, "−0.3 to 0 eV": 0.38, "0 to 0.3 eV": 0.21, "0 to 1.5 eV": 0.33}, "shares_at_the_fermi_level_percent": {"Co 3d": 29, "Ir 5d": 28, "Sn 5p": 22, "Sn 5s": 3, "the rest": 19}, "states_at_the_fermi_level_per_eV_per_atom_of_its_element": {"Co 3d": 0.29, "Ir 5d": 0.28, "Sn 5s": 0.026, "Sn 5p": 0.21}}, "ground_state": {"method": "r²SCAN", "program": "our DFT code", "energy_above_hull_meV_per_atom": 82, "magnetic_order": "antiferromagnetic"}, "notes_on_the_results": {"notes": ["Within 1.5 eV of the Fermi level the density of states, per eV and atom and averaged over about 0.1 eV, is highest (1.54) at −1.05 eV. It stays above half of that from −2.63 to −0.63 eV, which reaches beyond those 1.5 eV. Within 1.5 eV of the Fermi level it is lowest (0.20) at +0.20 eV.", "The remaining notes are on the crystal's structure and ground state.", "In its magnetic order, a distortion strains the crystal by up to 1.8%, which is averaged out in the structure that is given."]}, "run_times": {"this_property": ["Our DFT code, r²SCAN single point with density of states (16 atoms, 7×7×7 k-mesh, 12×12×12 k-mesh for the density of states, spin-polarised): 1.9 min on 16 vCPUs (AMD EPYC)."]}}